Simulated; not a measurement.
{"formula": "Cr2O3", "space_group": "R-3c", "property": "orbital make-up of the electronic states", "method": {"name": "r²SCAN+U (U = 1 eV on Cr), with Löwdin's projections of the states", "program": "our DFT code", "known_error": "In our tests on eleven compounds of Cr to Ni, VASP's U, which acts on other orbitals than our DFT code's, gave the d states 1 to 9 points more of the valence edge, in one made the lowest empty state another band's, and moved the d states' centre up by up to 0.4 eV and the anion's p down by up to 0.6 in the five where those were compared, while another choice of orbitals often changes a share by 10 to 60% of itself."}, "notes": ["Our DFT code projects the states on free atoms' orbitals, made orthogonal by Löwdin's method, and our own script averages over energy, so counts and shares are approximate.", "A shell's centre is the mean energy of the middle 80% of its filled states, over all its element's atoms, and its marks are the means around their 10% and 90% points. Its count includes its share of the bonds, so a formally empty shell has one too.", "What a shell has below the lowest energy that is counted, as in the 2s bands of N, O and F, is left out, so its count can be short.", "Energies are from the valence-band top, and states are counted down to −12 eV. A shell may have gaps between its marks, so its centre is a mean and needn't be a level. Weight in a distant band can pull a mark far out, and the centre too.", "The U lowers the filled states of the shell that it acts on and raises the empty ones, so these figures depend on its size.", "The shares of the highest filled and the lowest empty state are means over any states that are degenerate with them. Those within 0.3 eV can differ, since a flatter band nearby can outweigh that state.", "The rest of the states lies in shells that aren't named, such as most elements' outer s, or in no orbital, as between the atoms. Most metals' empty p shells aren't projected on, so their neighbours' counts and shares take in part of that weight.", "The remaining notes are on the crystal's structure and ground state.", "In our tests on oxides, the gap in r²SCAN with a U missed measured ones by 0.5 eV on average, and was about as often too wide as too narrow.", "r²SCAN+U can choose the wrong magnetic order, or give one to a crystal that really has none."], "values": {"filled_shells": {"Cr 3d": {"electrons_per_atom": 4.1, "centre_eV": -2.16, "lower_mark_eV": -5.4, "upper_mark_eV": -0.2}, "O 2p": {"electrons_per_atom": 5.0, "centre_eV": -3.64, "lower_mark_eV": -5.7, "upper_mark_eV": -1.2}}, "shares_within_0.3_eV_of_the_valence_band_top_percent": {"Cr 3d": 66, "O 2p": 31, "the rest": 4}, "shares_within_0.3_eV_of_the_conduction_band_bottom_percent": {"Cr 3d": 77, "O 2p": 13, "the rest": 9}, "shares_of_the_highest_filled_state_percent": {"Cr 3d": 61, "O 2p": 35, "the rest": 4}, "shares_of_the_lowest_empty_state_percent": {"Cr 3d": 79, "O 2p": 11, "the rest": 10}}, "structure": {"cell": {"a": 4.966, "c": 13.635}, "sites": [["Cr", "12c", 0, 0, 0.1525], ["O", "18e", 0.3057, 0, 0.25]], "relaxed_in": "r²SCAN+U (U = 1 eV on Cr)", "starting_structure": "a measured one from the Crystallography Open Database"}, "ground_state": {"method": "r²SCAN+U", "program": "our DFT code", "energy_above_hull_meV_per_atom": 0, "magnetic_order": "antiferromagnetic"}, "run_times": {"this_property": ["Our DFT code, r²SCAN+U single point with density of states (10 atoms, 6×6×6 k-mesh, 14×14×14 k-mesh for the density of states, spin-polarised): 22 s on 16 vCPUs (AMD EPYC)."]}}